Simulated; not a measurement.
{"film": "amorphous SrTiO₃", "guest": "Pd", "method": "Plane-wave PAW DFT in our DFT code, at Γ, in fixed periodic cells with one added atom of the guest. Many starts were proposed by a learned potential, and r²SCAN found every structure here, with a cutoff of 330 eV, coarse grids and a held total spin. Energies are single points at those structures, with a free spin and the program's search for lower electronic states, in r²SCAN, r²SCAN+rVV10 and PBEsol at 570 eV, and in HSE06 and DD-PBE0 at 510 eV. (The cutoffs are smooth, and the program's warnings quote their upper ends, 10% higher.) Another method may prefer another site, spin or path than r²SCAN's. DD-PBE0 is PBE0 with 1/ε∞ of exact exchange, here 0.26. A full shell with a wide gap was tested for a magnetic state only in r²SCAN. There is no spin–orbit coupling, and no thermal or zero-point term. A cell's highest filled and lowest empty Kohn–Sham levels are given where they lie at the guest, shifted for its images, which can put them outside the gap.", "cells": "The film is modelled by 6 periodic cells, with no surface, which were chosen from 8 for a low energy and a wide gap. First the learned potential PET-MAD-S 1.6 quenched them from the melt at a median rate of about 60 K/ps, with springs to keep hot anions from pairing. r²SCAN, in an earlier build of our DFT code, then aged each by keeping whichever of over 100 local disturbances lowered it, and r²SCAN+rVV10 relaxed it to zero stress. This record uses 2 of them.", "check_against_measurements": "We found no measured energy of solution or charge level to check these against. Ten ions' bonds in silica, two silicate glasses and As₂Se₃ were a mean of 3.7% from those in X-ray absorption, and mostly too long, which missed our mark of 3%. The measured ions have compensating charges nearby, which these lack, and six are in a glass of another composition.", "known_errors": "Cells scatter by a median 0.14 eV, and in 10 trials another seed's first search moved the stablest energy by a mean of 0.15 eV (each about 6% of a typical one), and at worst by 0.65 eV. In cells four times as large, 9 energies at charge +1 moved by a mean of 0.02 eV (about 1%), 16 at +2 by 0.10 eV (2%), and 10 at higher charges by 0.25 eV (5%), and at worst by 0.53 eV. About a tenth of charged sites have a potential that is centred away from the guest, and can be further off. VASP's r²SCAN, at the same structures, differed from 21 energies of solution by a mean of 0.04 eV (1.5%). A search twice as hard found a site over 0.1 eV lower for 16 of 81 charges, and ended that much higher for 3. Real films have rarer and deeper sites, and other defects, than a few small cells do, and their density may differ.", "film_alone": {"atoms_in_a_cell": {"O": 63, "Sr": 21, "Ti": 21}, "density_g_per_cm3": 4.22, "r²SCAN_permittivity_at_Γ_as_a_median_of_three_cells": {"static": 15.32, "optical": 3.8}, "gap_at_Γ_eV": {"r²SCAN": 3.57, "r²SCAN+rVV10": 3.56, "PBEsol": 3.17, "HSE06": 4.8, "DD-PBE0": 5.67}}, "definitions": "An energy of solution is that of moving one atom from its own crystal (fcc Pd, relaxed in each semilocal method on a dense mesh), or from the vacuum, to the lowest site found in a cell. Any electrons go to or from the middle of that method's gap. A real contact sets another Fermi level, and each eV higher adds the charge × 1 eV, so a negative energy needn't mean that the metal dissolves. A charge is the whole cell's, and needn't be the guest's oxidation state. Its images are corrected by Kumagai and Oba's scheme. Charges from −1 to +2 were tried. A learned potential relaxed over 100 starts in a cell, in its voids and its bonds, and at each charge r²SCAN relaxed the lowest few and some others. In cell 1 r²SCAN also started from low sites found there for Au, Ir and Zn. In cell 2 r²SCAN also started from low sites found there for Ir, Au and W. The guest replaces no atom, so a slow reaction with the film could end lower. A charge has values only if r²SCAN leaves no loose electron, hole or spin in the film in at least half of the cells, though the film's own bonds may take up or give a pair of electrons. A level under 0 or over the gap lies in a band. Two of the film's atoms count as bonded up to 0.33 Å over their covalent radii's sum, unless both are Si, Ge, B or P and they share two or more N, O or C neighbours. A bond is listed as broken or made only if their distance also changes by over 0.5 Å, and a metal's contacts with metals, Si or Ge aren't listed.", "stablest_charge_at_mid-gap": {"r²SCAN": "+2", "r²SCAN+rVV10": "+2", "PBEsol": "+2", "HSE06": "+2", "DD-PBE0": "+2"}, "its_mean_energy_of_solution_eV": {"from_its_crystal": {"r²SCAN": 1.21, "r²SCAN+rVV10": 1.14, "PBEsol": 1.38}, "from_the_free_atom": {"r²SCAN": -2.88, "r²SCAN+rVV10": -3.3, "PBEsol": -3.07, "HSE06": -2.17, "DD-PBE0": -2.2}}, "references'_moments_μB": {"an_atom_of_its_crystal": {"r²SCAN": 0.4, "r²SCAN+rVV10": 0.4, "PBEsol": 0.2}}, "mean_charge_levels_over_the_valence_edge_eV": {"r²SCAN": {"+2/0": 1.9}, "r²SCAN+rVV10": {"+2/0": 1.9}, "PBEsol": {"+2/0": 1.61}, "HSE06": {"+2/0": 2.62}, "DD-PBE0": {"+2/0": 3.07}}, "methods_agree_on": {"the_stablest_charge": true, "the_sign_from_its_crystal": true, "the_sign_from_the_free_atom": true}, "by_charge": {"0": {"mean_from_its_crystal_eV": {"r²SCAN": 1.44, "r²SCAN+rVV10": 1.37, "PBEsol": 1.43}, "mean_from_the_free_atom_eV": {"r²SCAN": -2.65, "r²SCAN+rVV10": -3.07, "PBEsol": -3.01, "HSE06": -1.72, "DD-PBE0": -1.72}, "r²SCAN_lowest_sites": {"cell 1": {"from_its_crystal_eV": 1.45, "film's_bonds_changed": {"broken": {"Sr–O": 1}}, "neighbours_Å": "O 2.08, O 2.10, Sr 3.00, Sr 3.05, Sr 3.21, Sr 3.22", "guest's_Bader_charge_e": -0.07, "cell's_moment_μB": 0, "highest_filled_level": {"over_the_film's_valence_edge_eV": 1.28, "share_on_the_guest": 0.72}, "atoms_within_3.6_Å_of_the_guest_xyz": "O -1.08 1.67 -0.62; O 1.27 -1.53 0.68; Ti 2.27 -0.35 1.75; Sr 0.29 2.42 1.74; Sr 2.56 -0.65 -1.52; O 1.07 0.83 -2.86; O -1.60 1.26 2.43; O 3.07 0.71 0.53; Sr -1.26 -0.38 -2.92; Sr -0.65 -3.05 0.76; Sr -3.06 0.11 1.00; O -1.90 -1.60 2.32; O 1.48 0.65 3.04; O -3.16 -1.02 -1.20; O -1.24 -2.77 -1.83"}, "cell 2": {"from_its_crystal_eV": 1.44, "film's_bonds_changed": {"broken": {"Sr–O": 3}, "made": {"Sr–O": 3}}, "neighbours_Å": "O 2.00, O 2.07, Sr 3.10, Sr 3.40", "guest's_Bader_charge_e": -0.09, "cell's_moment_μB": 0, "highest_filled_level": {"over_the_film's_valence_edge_eV": 0.92, "share_on_the_guest": 0.63}, "atoms_within_3.6_Å_of_the_guest_xyz": "O 1.38 1.30 -0.62; O -0.67 -1.50 1.25; Ti 1.03 -1.08 2.12; O -2.60 0.82 1.28; O 2.16 -1.87 0.97; Ti -2.52 -0.98 1.47; Sr -1.94 2.30 -0.73; Sr 2.78 -0.75 -1.25; O -0.53 1.77 -2.64; Sr -0.39 -3.20 -0.62; Ti 1.16 2.21 -2.17; O 2.17 0.40 2.49; Sr -0.68 -0.56 -3.28"}}}, "+1": {"mean_from_its_crystal_eV": {"r²SCAN": 1.49, "r²SCAN+rVV10": 1.41, "PBEsol": 1.72}, "mean_from_the_free_atom_eV": {"r²SCAN": -2.61, "r²SCAN+rVV10": -3.03, "PBEsol": -2.72, "HSE06": -1.81, "DD-PBE0": -1.84}, "r²SCAN_lowest_sites": {"cell 1": {"from_its_crystal_eV": 1.45, "charge_correction_in_that_eV": 0.08, "film's_bonds_changed": {"broken": {"Sr–O": 1}}, "neighbours_Å": "O 2.15, O 2.20, O 2.20, O 2.39, Sr 2.86, Sr 3.24", "guest's_Bader_charge_e": 0.43, "cell's_moment_μB": 1.0, "guest's_Hirshfeld_moment_μB": 0.66, "highest_filled_level": {"over_the_film's_valence_edge_eV": 1.25, "share_on_the_guest": 0.5}, "lowest_empty_level": {"over_the_film's_valence_edge_eV": 2.77, "share_on_the_guest": 0.6}, "atoms_within_3.6_Å_of_the_guest_xyz": "O 0.36 -1.02 -1.86; O 1.97 -0.35 0.90; O -0.13 1.37 1.72; O -1.86 0.96 -1.14; Ti -1.07 -0.02 -2.47; Ti 1.18 0.09 2.48; Sr -0.17 2.85 -0.15; O 1.59 2.20 -1.71; Sr -1.45 -2.25 1.83; O -0.51 -0.50 3.26; Ti -1.86 0.86 2.63; Sr 2.50 -2.27 -0.53; O 0.79 -3.13 1.18"}, "cell 2": {"from_its_crystal_eV": 1.53, "charge_correction_in_that_eV": 0.05, "film's_bonds_changed": "none", "neighbours_Å": "O 2.13, O 2.14, O 2.36, O 2.38, Sr 3.15", "guest's_Bader_charge_e": 0.51, "cell's_moment_μB": 1.0, "guest's_Hirshfeld_moment_μB": 0.69, "highest_filled_level": {"over_the_film's_valence_edge_eV": 1.09, "share_on_the_guest": 0.51}, "lowest_empty_level": {"over_the_film's_valence_edge_eV": 2.65, "share_on_the_guest": 0.6}, "atoms_within_3.6_Å_of_the_guest_xyz": "O 1.55 -1.38 -0.50; O -0.52 -1.13 1.74; O 1.45 1.35 -1.28; O -1.86 1.30 0.69; Ti 1.94 -0.36 -1.97; O 0.26 1.32 2.49; Ti -1.42 0.49 2.44; Sr 0.48 3.03 0.71; Ti 1.08 -0.69 3.06; O 2.56 -0.48 2.09; O -2.52 1.10 -2.00; Sr -3.34 -0.75 -0.11; Ti -2.40 2.41 -0.81; O 0.85 -0.27 -3.42"}}}, "+2": {"mean_from_its_crystal_eV": {"r²SCAN": 1.21, "r²SCAN+rVV10": 1.14, "PBEsol": 1.38}, "mean_from_the_free_atom_eV": {"r²SCAN": -2.88, "r²SCAN+rVV10": -3.3, "PBEsol": -3.07, "HSE06": -2.17, "DD-PBE0": -2.2}, "r²SCAN_lowest_sites": {"cell 1": {"from_its_crystal_eV": 0.78, "charge_correction_in_that_eV": 0.21, "film's_bonds_changed": {"broken": {"Sr–O": 8}, "made": {"Sr–O": 6}}, "neighbours_Å": "O 2.00, O 2.03, O 2.06, O 2.09", "guest's_Bader_charge_e": 0.83, "cell's_moment_μB": 0, "highest_filled_level": {"over_the_film's_valence_edge_eV": 0.32, "share_on_the_guest": 0.59}, "lowest_empty_level": {"over_the_film's_valence_edge_eV": 2.88, "share_on_the_guest": 0.41}, "atoms_within_3.6_Å_of_the_guest_xyz": "O 0.06 -0.90 -1.79; O 1.83 -0.74 0.45; O -1.83 0.46 -0.82; O -0.12 0.81 1.93; Ti -1.45 0.19 -2.69; Ti 1.96 -2.48 -0.25; Sr -1.64 -2.62 -0.95; O 0.41 -3.21 0.30; Ti -0.77 -0.42 3.15; O -1.70 -1.70 2.33; Ti 1.59 -0.35 -3.03"}, "cell 2": {"from_its_crystal_eV": 1.64, "charge_correction_in_that_eV": 0.3, "film's_bonds_changed": "none", "neighbours_Å": "O 1.97, O 1.99, O 2.10, O 2.13", "guest's_Bader_charge_e": 0.84, "cell's_moment_μB": 0, "highest_filled_level": {"over_the_film's_valence_edge_eV": 0.19, "share_on_the_guest": 0.57}, "lowest_empty_level": {"over_the_film's_valence_edge_eV": 2.26, "share_on_the_guest": 0.47}, "atoms_within_3.6_Å_of_the_guest_xyz": "O -0.98 -1.20 1.21; O 0.53 -1.48 -1.21; O -0.33 1.18 1.70; O 0.85 1.20 -1.54; O 1.98 -0.66 1.71; Ti 0.46 -0.84 2.67; Ti 1.30 -0.41 -2.50; Ti -2.15 0.38 1.89; O -2.77 1.26 0.31; Sr -0.15 3.13 0.21"}}}}, "charges_with_no_value": {"−1": "In r²SCAN an electron lies in the film, away from the guest, in most or all of the cells."}, "run_times": ["the guest's starting places, by geometry alone, 2 runs: 6 to 10 s each on 4 vCPUs (AMD EPYC 9755).", "relaxations with a learned potential, and not DFT, 16 runs (106 atoms): 6 to 15 s each on one shared H100.", "relaxations at each charge, in r²SCAN at the searches' cutoff, in our DFT code, 2 runs (106 atoms): 115 to 126 s each on one H100.", "relaxations at each charge, in r²SCAN at the searches' cutoff, in our DFT code, 7 runs (106 atoms): 339 to 1,082 s each on 4 vCPUs (AMD EPYC 9755).", "single points in r²SCAN, then r²SCAN+rVV10, then PBEsol, with the search for lower states, in our DFT code, 8 runs (105 to 106 atoms): 117 to 580 s each on 8 vCPUs (AMD EPYC, AMD EPYC 9755).", "single points in HSE06, then DD-PBE0, with the search for lower states, in our DFT code, 2 runs (105 atoms): 17 to 21 s each on one H200.", "relaxations of the film with the guest taken out, in r²SCAN at the searches' cutoff, in our DFT code, 2 runs (105 atoms): 217 to 535 s each on 4 vCPUs (AMD EPYC 9755).", "single points in HSE06, then DD-PBE0, with the search for lower states, in our DFT code, 6 runs (106 atoms): 27 to 49 s each on one H100.", "the free atom in r²SCAN, in our DFT code (1 atoms): 465 s on 8 vCPUs (AMD EPYC).", "the free atom in r²SCAN+rVV10, in our DFT code (1 atoms): 400 s on 8 vCPUs (AMD EPYC).", "the free atom in PBEsol, in our DFT code (1 atoms): 123 s on 8 vCPUs (AMD EPYC).", "the free atom in HSE06, in our DFT code (1 atoms): 120 s on 8 vCPUs (AMD EPYC).", "the free atom in DD-PBE0, in our DFT code (1 atoms): 113 s on 8 vCPUs (AMD EPYC 9755).", "the guest's own crystal, relaxed in r²SCAN, in our DFT code (1 atoms): 10 s on 8 vCPUs (AMD EPYC).", "the guest's own crystal, relaxed in r²SCAN+rVV10, in our DFT code (1 atoms): 13 s on 8 vCPUs (AMD EPYC).", "the guest's own crystal, relaxed in PBEsol, in our DFT code (1 atoms): 11 s on 8 vCPUs (AMD EPYC)."]}